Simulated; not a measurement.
{"formula": "YAu2Si2", "space_group": "I4/mmm", "property": "shifts of the vibrations at Γ with pressure", "method": {"name": "harmonic modes at Γ, from force constants by perturbation theory in r²SCAN, in cells with 2% less and more volume, with the shape and atoms relaxed", "program": "The DFT code, with our own scripts for the modes and their slopes", "known_error": "In our only test on a metal, Sb, the slope was nearly twice the measured one, while in 14 insulators without moments, half of 62 measured slopes, all under 10 cm⁻¹ per GPa, were met within 0.4."}, "notes": ["A Grüneisen parameter is −d ln ν/d ln V, and a slope is that times the frequency over the bulk modulus, both at zero pressure and 0 K.", "Under 50 cm⁻¹ neither a Grüneisen parameter nor a slope counts as a value, since a small error in the forces can change them much.", "In our tests, two codes' Grüneisen parameters differed by up to 0.15 for lines above 170 cm⁻¹, and mostly by up to 0.4 for those from 90 to 150, and none under 90 was compared. For a line near 90 cm⁻¹ that pressure softens fast, they were −5.9 and −4.4.", "In our tests on 20 non-magnetic metals in r²SCAN, 1.5 times the k-points along each axis changed the highest line's Grüneisen parameter by 3% or less in 18, and by 10 and 14% in the other two.", "The k-points can move a metal's low modes far: in our tests a denser mesh raised one by half in one metal, and made a large imaginary one real in another.", "The values leave out spin–orbit coupling."], "caution": "Some of these results are doubtful; see the notes after them.", "structure": {"cell": {"a": 4.248, "c": 10.182}, "sites": [["Y", "2a", 0, 0, 0], ["Au", "4d", 0, 0.5, 0.25], ["Si", "4e", 0, 0, 0.3875]], "relaxed_in": "r²SCAN", "starting_structure": "a calculated one from the Materials Project"}, "values": {"highest_mode_slope_cm-1_per_GPa": 7.1, "highest_mode_gruneisen_parameter": 1.86, "least_gruneisen_parameter_of_modes_from_50_cm-1": 1.67, "modes": [{"frequency_cm-1": 48, "symmetry": "B1g", "allowed_in": "Raman", "gruneisen_parameter": null, "slope_cm-1_per_GPa": null, "kinetic_energy_and_motion": "Au 100%"}, {"frequency_cm-1": 74, "symmetry": "Eg", "allowed_in": "Raman", "gruneisen_parameter": 3.4, "slope_cm-1_per_GPa": 2.0, "kinetic_energy_and_motion": "Au 89%"}, {"frequency_cm-1": 99, "symmetry": "Eu", "allowed_in": "infrared", "gruneisen_parameter": 3.2, "slope_cm-1_per_GPa": 2.5, "kinetic_energy_and_motion": "Y 78%, Au 21%"}, {"frequency_cm-1": 127, "symmetry": "A2u", "allowed_in": "infrared", "gruneisen_parameter": 3.0, "slope_cm-1_per_GPa": 3.0, "kinetic_energy_and_motion": "Y 82%, Au 18%"}, {"frequency_cm-1": 215, "symmetry": "A2u", "allowed_in": "infrared", "gruneisen_parameter": 2.38, "slope_cm-1_per_GPa": 4.1, "kinetic_energy_and_motion": "Si 90%"}, {"frequency_cm-1": 232, "symmetry": "Eu", "allowed_in": "infrared", "gruneisen_parameter": 2.54, "slope_cm-1_per_GPa": 4.7, "kinetic_energy_and_motion": "Si 88%"}, {"frequency_cm-1": 271, "symmetry": "Eg", "allowed_in": "Raman", "gruneisen_parameter": 1.67, "slope_cm-1_per_GPa": 3.6, "kinetic_energy_and_motion": "Si 89%"}, {"frequency_cm-1": 483, "symmetry": "A1g", "allowed_in": "Raman", "gruneisen_parameter": 1.86, "slope_cm-1_per_GPa": 7.1, "kinetic_energy_and_motion": "Si 100%; stretches Si–Si"}], "bulk_modulus_GPa": 126, "percent_change_of_axes_for_1_percent_of_volume": {"a": 0.4, "c": 0.2}}, "ground_state": {"method": "r²SCAN", "program": "dft", "energy_above_hull_meV_per_atom": 7, "magnetic_order": "none"}, "notes_on_the_results": {"notes": ["If it's really a metal, free electrons largely hide the infrared lines.", "A separate calculation of its harmonic spectrum, by frozen waves, found no imaginary mode at its own wavevectors."]}, "run_times": {"this_property": ["r²SCAN relaxation in a fixed cell, 5 runs (5 atoms, 972 k-points): from 12 s (1 step) to 21 s (3 steps) on 4 vCPUs (AMD EPYC), summing to 86 s.", "r²SCAN DFPT Γ-point phonons with their ground state, 3 runs (5 atoms, 972 k-points): 68 s to 1.7 min each on 16 vCPUs (AMD EPYC), summing to 4.1 min.", "Together these used 71 vCPU-minutes."]}}